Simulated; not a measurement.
{"formula": "Hf3Te2", "space_group": "I4/mmm", "property": "thermal expansion", "method": {"name": "the quasi-harmonic approximation to first order (Grüneisen's relation), by finite displacements in r²SCAN+rVV10", "program": "The DFT code for the forces and stresses, with our own scripts for the phonons and their sums", "known_error": "In our test of r²SCAN+rVV10 on four simple layered crystals, none of them a halide, a metal or a magnet, the mean coefficient was up to 15% from the measured one, and an axis's up to a third."}, "notes": ["The phonons are frozen waves at the 13 distinct wavevectors of a superlattice 14.7 Å across, in supercells of up to 20 atoms, with the crystal pulled and pushed by up to 0.8%. The modes that bend and part the layers lie in a small part of the zone, so our own scripts interpolate the force constants to a dense mesh, leaving out the long-range field of any polar mode.", "The modes and the stiffness are kept as at 0 K, so above 300 K a real crystal's coefficient usually rises further than these do.", "The full quasi-harmonic approximation, which lets the crystal soften as it swells, is no surer than the first order. Here the full approximation takes each frequency as a straight line in the strain. In our test on seven cubic crystals, a fifth to a third of its rise over the first-order value came from that simplification.", "The listed modes are at the volume of 0 K, and their Grüneisen parameters are for pressure from all sides. A single mode's is less sure than a group's, above all at a low frequency.", "In a metal the axes are much less sure than their mean.", "Left out are defects, melting and other changes of phase, and any anharmonicity beyond the modes' shift with strain.", "A mean coefficient is over the directions, and at one temperature unless a range is named. The bulk moduli are Reuss's bound. Those at 0 and 300 K are the static lattice's at those temperatures' volumes, so they have only the softening that comes from swelling. The modes are grouped by frequency, and their Grüneisen parameters are weighted by heat capacity. Those, the thermal pressures and any compliances are at the volume of 0 K with zero-point motion, and the mean coefficient is the thermal pressure over three times the modulus there.", "Wavevectors q are in the reciprocal axes of the conventional cell.", "The values leave out spin–orbit coupling."], "values": {"mean_linear_expansion_at_300_K_1e-6_per_K": 10.1, "expansion_by_axis_at_300_K_1e-6_per_K": {"a": 9.3, "b": 9.3, "c": 11.7}, "thermal_pressure_by_axis_at_300_K_MPa_per_K": {"a": 2.4, "b": 2.4, "c": 0.9}, "compliances_at_0_K_per_TPa": {"S11 + S12": 4.42, "S13": -1.36, "S33": 20.1}, "mean_linear_expansion_by_temperature_1e-6_per_K": {"100 K": 8.2, "200 K": 9.7, "300 K": 10.1, "400 K": 10.2, "500 K": 10.3, "700 K": 10.4, "1000 K": 10.5, "1300 K": 10.5}, "mean_linear_expansion_from_300_to_1000_K_1e-6_per_K": 10.4, "fully_quasi_harmonic_expansion_at_300_K_1e-6_per_K": 10.9, "mean_gruneisen_parameter_at_300_K": 0.79, "mean_frequency_by_third_of_the_modes_cm-1": {"lowest": 72, "middle": 120, "highest": 163}, "gruneisen_parameter_by_third_of_the_modes": {"lowest": 0.9, "middle": 0.7, "highest": 0.8}, "part_of_mean_expansion_by_third_of_the_modes_1e-6_per_K": {"lowest": 3.8, "middle": 3.0, "highest": 3.2}, "thermal_pressure_at_300_K_MPa_per_K": 1.3, "zero_point_swelling_percent_of_volume": 0.25, "volume_at_300_K_Å3_per_atom": 25.0, "density_at_300_K_g_per_cm3": 10.5, "static_bulk_modulus_GPa": 44, "bulk_modulus_at_0_K_GPa": 43, "bulk_modulus_at_300_K_GPa": 40, "heat_capacity_at_constant_pressure_at_300_K_J_per_K_mol_atoms": 24.7, "specific_heat_at_300_K_J_per_g_K": 0.156, "electrons_part_of_heat_capacity_J_per_K_mol_atoms": 0.3, "calculated_wavevectors": [{"at": "Γ", "modes_as_cm-1_and_gruneisen_parameter": [[60, 1.5], [60, 1.5], [90, 0.8], [102, 0.6], [102, 0.6], [138, 0.0], [153, 0.9], [160, 0.9], [160, 0.9], [163, 0.8], [163, 0.8], [173, 0.4]]}, {"at": "q = (0, 0, 1/2)", "modes_as_cm-1_and_gruneisen_parameter": [[13, 7.3], [13, 7.3], [18, 6.9], [58, 1.0], [58, 1.0], [89, 0.6], [102, 0.7], [102, 0.7], [140, 0.0], [151, 0.7], [160, 0.8], [160, 0.8], [163, 0.8], [163, 0.8], [174, 0.5]]}, {"at": "q = (0, 0, 1)", "modes_as_cm-1_and_gruneisen_parameter": [[18, 7.9], [18, 7.9], [26, 7.0], [56, 0.4], [56, 0.4], [87, 0.2], [102, 0.6], [102, 0.6], [144, 0.1], [146, 0.7], [160, 0.8], [160, 0.8], [163, 0.8], [163, 0.8], [175, 0.58]]}, {"at": "q = (1/4, 0, 1/4)", "modes_as_cm-1_and_gruneisen_parameter": [[48, 1.4], [59, 0.5], [65, 1.0], [82, 1.2], [85, 0.2], [88, 0.4], [110, 0.7], [116, 0.9], [136, 0.4], [144, 0.7], [151, 0.9], [152, 0.9], [153, 0.8], [167, 0.8], [180, 0.58]]}, {"at": "q = (1/4, 0, 3/4)", "modes_as_cm-1_and_gruneisen_parameter": [[47, 0.8], [58, 0.4], [66, 1.2], [82, 1.0], [88, 0.4], [90, 1.0], [110, 0.7], [114, 0.7], [139, 0.6], [144, 0.7], [151, 0.8], [151, 0.7], [153, 0.8], [165, 0.7], [182, 0.7]]}, {"at": "q = (1/2, 0, 1/2)", "modes_as_cm-1_and_gruneisen_parameter": [[46, 0.4], [87, 1.2], [89, -0.2], [99, 0.9], [109, 1.0], [112, 1.4], [119, 0.6], [125, 0.4], [130, 0.6], [130, 0.6], [138, 0.6], [154, 0.9], [157, 0.9], [163, 0.8], [182, 0.63]]}, {"at": "q = (1/2, 0, 0)", "modes_as_cm-1_and_gruneisen_parameter": [[45, 0.6], [86, 0.3], [92, 0.8], [98, 0.8], [109, 1.0], [112, 1.4], [119, 0.6], [125, 0.4], [130, 0.6], [130, 0.6], [138, 0.6], [154, 0.9], [157, 0.9], [163, 0.8], [183, 0.63]]}, {"at": "q = (1/4, 1/4, 1/2)", "modes_as_cm-1_and_gruneisen_parameter": [[48, 0.6], [68, 0.9], [71, 0.2], [77, 0.9], [101, 0.7], [107, 0.4], [111, 0.8], [122, 0.5], [130, 0.7], [141, 0.9], [145, 0.9], [151, 0.8], [165, 0.9], [171, 0.86], [176, 0.64]]}, {"at": "q = (1/4, 1/4, 0)", "modes_as_cm-1_and_gruneisen_parameter": [[47, 0.3], [68, 1.1], [71, 0.2], [79, 1.2], [101, 0.6], [106, 0.2], [111, 0.7], [123, 0.6], [129, 0.6], [142, 1.0], [145, 0.9], [153, 0.9], [167, 1.0], [170, 0.75], [175, 0.55]]}, {"at": "q = (1/4, 1/4, 1)", "modes_as_cm-1_and_gruneisen_parameter": [[50, 1.2], [67, 0.8], [71, 0.2], [75, 0.5], [103, 0.8], [109, 0.6], [111, 0.9], [121, 0.5], [131, 0.8], [140, 0.8], [145, 0.8], [150, 0.7], [165, 0.8], [172, 0.89], [177, 0.7]]}, {"at": "q = (1/2, 1/4, 1/4)", "modes_as_cm-1_and_gruneisen_parameter": [[58, 1.1], [71, 1.1], [84, 1.2], [93, 0.2], [95, 0.4], [103, 0.8], [109, 1.0], [116, 0.7], [127, 1.0], [129, 0.8], [152, 0.8], [167, 0.8], [167, 0.8], [170, 0.85], [176, 0.68]]}, {"at": "q = (1/2, 1/2, 0)", "modes_as_cm-1_and_gruneisen_parameter": [[59, 0.9], [60, 1.2], [81, 0.6], [85, 1.4], [97, 0.8], [101, 1.2], [106, 1.1], [108, 0.4], [114, 0.4], [122, 1.1], [167, 0.4], [172, 0.82], [174, 0.98], [177, 0.76], [178, 0.91]]}, {"at": "q = (1/2, 1/2, 1/2)", "modes_as_cm-1_and_gruneisen_parameter": [[58, 1.0], [58, 1.0], [83, 0.9], [83, 0.9], [99, 1.0], [99, 1.0], [105, 0.8], [109, 0.7], [113, 0.4], [122, 1.1], [167, 0.4], [173, 0.88], [173, 0.88], [178, 0.86], [178, 0.86]]}]}, "structure": {"cell": {"a": 3.683, "c": 18.253}, "sites": [["Hf", "2a", 0, 0, 0], ["Hf", "4e", 0, 0, 0.4064], ["Te", "4e", 0, 0, 0.1657]], "relaxed_in": "r²SCAN+rVV10", "starting_structure": "a calculated one from the Materials Project"}, "ground_state": {"method": "r²SCAN+rVV10", "program": "dft", "energy_above_hull_meV_per_atom": 0, "magnetic_order": "none"}, "notes_on_the_results": {"notes": ["As a check, a set that samples the zone more coarsely (the 5 distinct wavevectors of a superlattice 10.4 Å across, in supercells of up to 20 atoms) gives a mean coefficient of 9.8 × 10⁻⁶/K and a mean Grüneisen parameter of 0.76, both at 300 K. Along an axis the two sets' coefficients differ by up to 0.3 × 10⁻⁶/K.", "In the coarser set of wavevectors, the Grüneisen parameters of the groups of modes differ by up to 0.05, and their mean frequencies by up to 1%.", "Modes with a negative Grüneisen parameter cancel under 1% of what the rest adds to the mean coefficient. In the coarser set that share is 0%.", "In DFT the crystal has no imaginary mode at the wavevectors that were calculated for these numbers, at the volume that it has at rest. The electrons are smeared by 0.25 eV, which can hide an instability that comes from states near the Fermi level. The crystal is stable throughout the zone in the learned potentials PET-OMAD, PET-MAD and PET-OMat, on structures that the potentials relaxed and DFT didn't.", "A separate calculation of its harmonic spectrum, by frozen waves, found no imaginary mode at its own wavevectors."]}, "run_times": {"this_property": ["The learned potential PET-OMAD, relaxation, and quasi-harmonic phonons in supercells (5-atom unit cell): 36 s on 4 vCPUs (AMD EPYC).", "The learned potential PET-MAD, relaxation, and quasi-harmonic phonons in supercells (5-atom unit cell): 54 s on 4 vCPUs (AMD EPYC).", "The learned potential PET-OMat, relaxation, and quasi-harmonic phonons in supercells (5-atom unit cell): 37 s on 4 vCPUs (AMD EPYC).", "r²SCAN+rVV10 single point, 38 runs (5 atoms): from 20 s (800 k-points) to 46 s (243 k-points) on 4 vCPUs (Intel Xeon), summing to 23 min.", "r²SCAN+rVV10 single point, 232 runs: from 14 s (10 atoms, 120 k-points, 526 eV cutoff) to 1.9 min (20 atoms, 81 k-points, 526 eV cutoff) on 16 vCPUs, summing to 3.3 h.", "Together these used 55 vCPU-hours."]}}